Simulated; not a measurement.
{"formula": "Ag6SeSF2", "space_group": "P1", "property": "band gap under pressure", "method": {"name": "r²SCAN, from cells of slightly less and more volume with the shape and atoms relaxed, at 0 K", "program": "dft", "known_error": "In our tests of r²SCAN on nine mostly stiff crystals without moments, the gap's dE/d ln V was on average 1.0 eV from the measured one and its dE/dP 7 meV per GPa, though a soft crystal's error per GPa can be many times that."}, "notes": ["The remaining notes are on the crystal's structure and ground state.", "r²SCAN puts Cu's and Ag's filled d levels too high, so such a compound's gap is typically 0.6 to 1.1 eV too narrow, and can close."], "caution": "Some of these results are doubtful; see the notes after them.", "values": {"gap_slope_with_pressure_meV_per_GPa": -28.3, "gap_slope_with_log_volume_eV": 1.23, "least_direct_gap_slope_with_log_volume_eV": -0.19, "hydrostatic_bulk_modulus_GPa": 43.3}, "structure": {"cell": {"a": 6.123, "b": 6.396, "c": 6.385, "alpha": 61.15, "beta": 64.39, "gamma": 62.47}, "sites": [["Ag", "1a", 0, 0, 0], ["Ag", "1a", 0.0258, 0.6277, 0.8346], ["Ag", "1a", 0.0957, 0.4034, 0.5078], ["Ag", "1a", 0.3201, 0.8047, 0.3064], ["Ag", "1a", 0.5473, 0.837, 0.6215], ["Ag", "1a", 0.6477, 0.2969, 0.3427], ["Se", "1a", 0.3668, 0.1815, 0.8189], ["S", "1a", 0.7907, 0.6831, 0.2613], ["F", "1a", 0.6752, 0.4451, 0.9342], ["F", "1a", 1.0003, 0.0489, 0.5359]], "relaxed_in": "r²SCAN", "starting_structure": "a calculated one from the Alexandria database"}, "ground_state": {"method": "r²SCAN", "program": "dft", "energy_above_hull_meV_per_atom": 17, "band_gap_eV": 0.73, "magnetic_order": "none"}, "notes_on_the_results": {"notes": ["With 2% less and more volume (steps of 0.02 in ln V), and the shape and atoms relaxed, the pressure changes by +0.91 and −0.82 GPa, which is a bulk modulus of 43.3 GPa. Each 1% of volume changes a by 0.68%, b by −0.10% and c by 0.29%, and the angles too.", "The r²SCAN gap changes by −27 meV when squeezed and by +22 meV when stretched, so dE/d ln V is 1.23 eV and dE/dP is −28.3 meV per GPa.", "The least direct gap changes by +4 meV when squeezed and by −4 meV when stretched, so its dE/d ln V is −0.19 eV and its dE/dP is 4.4 meV per GPa.", "A slope of under 1 eV in the volume is within the method's error, so even its sign is unsure."]}, "run_times": {"this_property": ["r²SCAN relaxation in a fixed cell, 11 runs (10 atoms, 6×6×6 k-mesh): from 30 s (2 steps) to 60 s (5 steps) on 16 vCPUs (AMD EPYC), summing to 8.2 min.", "r²SCAN single point with band energies, 3 runs (10 atoms, 5×5×5 k-mesh, bands at 122 k-points): 15 to 17 s each on 16 vCPUs (AMD EPYC), summing to 48 s.", "Together these used 2.4 vCPU-hours."]}}